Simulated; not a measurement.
{"formula": "Ba2InSbO6", "space_group": "Fm-3m", "property": "Seebeck coefficient against doping and temperature", "of": {"carriers": "holes"}, "method": {"name": "Boltzmann equation at a constant relaxation time, on HSE06's bands with spin–orbit coupling, as our own script fitted them to its levels and r²SCAN's", "program": "The DFT code and BoltzTraP2 26.3.1"}, "notes": ["BoltzTraP2 interpolated the bands from 74 k-points that symmetry leaves distinct, and misses further points near the edges by about 1 meV.", "Each mass is that of one parabolic band with as many holes and the same conductivity or Seebeck coefficient.", "While one sign of carrier conducts, the coefficient depends on how the relaxation time changes with energy, and not on its length. The second set of values has scattering in proportion to the density of states, which in doped crystals missed measurements by more, nearly always falling short, and sometimes had the wrong sign.", "Doping only moves the Fermi level in the static crystal's bands, which is crude at 10²¹ per cm³. Phonon drag and polarons are left out, and whether the crystal can be so doped or so heated isn't calculated.", "The remaining notes are on the crystal's structure and ground state.", "The gap of an oxide of Zn, Cd, In or tetravalent Sn in r²SCAN is often half the real one."], "caution": "Some of these results are doubtful; see the notes after them.", "structure": {"cell": {"a": 8.291}, "sites": [["Ba", "8c", 0.25, 0.25, 0.25], ["In", "4a", 0, 0, 0], ["Sb", "4b", 0.5, 0.5, 0.5], ["O", "24e", 0.26, 0, 0]], "relaxed_in": "r²SCAN", "starting_structure": "a calculated one from the Materials Cloud three-dimensional crystals database, as copied in the data set Massive Atomic Diversity"}, "values": {"net_doping_per_cm3": [1e+18, 1e+19, 1e+20, 1e+21], "seebeck_coefficient_microvolt_per_K": {"300 K": [730, 532, 336, 151], "600 K": [805, 607, 409, 213], "900 K": [845, 647, 449, 252]}, "seebeck_coefficient_with_scattering_by_density_of_states_microvolt_per_K": {"300 K": [662, 464, 272, 114], "600 K": [761, 563, 366, 177], "900 K": [807, 609, 411, 216]}, "conductivity_over_relaxation_time_1e18_per_ohm_m_s": {"300 K": [0.014, 0.14, 1.4, 13], "600 K": [0.012, 0.12, 1.2, 11], "900 K": [0.01, 0.1, 0.99, 9.5]}, "fermi_level_below_the_valence_band_top_eV": {"300 K": [-0.15, -0.09, -0.03, 0.05], "600 K": [-0.36, -0.24, -0.12, 0.01], "900 K": [-0.6, -0.42, -0.24, -0.05]}, "conductivity_mass_in_electron_masses": {"300 K": [2.0, 2.0, 2.0, 2.1], "600 K": [2.4, 2.4, 2.4, 2.5], "900 K": [2.8, 2.8, 2.8, 3.0]}, "seebeck_mass_in_electron_masses": {"300 K": [6.3, 6.3, 6.3, 6.2], "600 K": [5.6, 5.6, 5.6, 5.4], "900 K": [5.1, 5.1, 5.1, 5.0]}, "highest_power_factor_over_relaxation_time_1e10_W_per_m_K2_s": {"300 K": 30, "600 K": 51, "900 K": 61}, "doping_at_that_power_factor_per_cm3": {"300 K": 9e+20, "600 K": 1e+21, "900 K": 1e+21}, "seebeck_coefficient_at_that_power_factor_microvolt_per_K": {"300 K": 160, "600 K": 213, "900 K": 252}, "gap_of_these_bands_eV": 2.62}, "ground_state": {"method": "r²SCAN", "program": "dft", "energy_above_hull_meV_per_atom": 0, "magnetic_order": "none"}, "notes_on_the_results": {"notes": ["The bands are r²SCAN's, corrected by a fit to HSE06's own levels at 52 k-points. Near the edges the fit misses a point that is left out of it by about 7 meV, on average.", "The bands have a gap of 2.62 eV, against a gap of 1.66 eV in r²SCAN with spin–orbit coupling.", "Within 0.3 eV of their top, the valence bands have maxima at Γ (one valley, shared by 2 bands) and at Γ (one valley, 0.02 eV lower).", "The highest power factor is sought among the dopings of 10¹⁷ to 10²¹ per cm³ that give the coefficient the carriers' own sign, and leave the Fermi level within 0.5 eV of the gap. At 600 and 900 K it is still rising at one of those limits."], "on_the_method": {"known_error": "In our only tests with gaps over 1 eV in r²SCAN, on three oxides and TiCoSb, whose gaps reach 2.2 eV, it fell short of all 14 measured coefficients, typically by a third."}}, "run_times": {"this_property": ["r²SCAN+SOC single point with band energies, 4 runs (10 atoms, 4×4×4 k-mesh): from 10 s (bands at 4 k-points) to 16 s (bands at 20 k-points) on 4 vCPUs (AMD EPYC), summing to 49 s.", "r²SCAN+SOC single point with band energies (10 atoms, 4×4×4 k-mesh, bands at 64 k-points): 11 s on 16 vCPUs (AMD EPYC).", "Gaussian-process model of a hybrid's correction to the bands, 3 runs: 1 to 2 s each on 4 vCPUs (Intel Xeon), summing to 5 s.", "HSE06+SOC single point with band energies, 2 runs (10 atoms, 3×3×3 k-mesh, light settings): 64 s (bands at 20 k-points) and 86 s (bands at 28 k-points) on 16 vCPUs (AMD EPYC).", "BoltzTraP2, band interpolation and Boltzmann transport (10 atoms, 12 bands, 74 irreducible k-points): 7 s on 4 vCPUs (Intel Xeon).", "BoltzTraP2, band interpolation and search for valleys (10 atoms, 12 bands, 74 irreducible k-points): 4 s on 4 vCPUs (Intel Xeon).", "Together these used 47 vCPU-minutes."]}}